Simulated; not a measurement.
{"formula": "PbInCrCl6", "space_group": "P312", "property": "electric field gradients and quadrupole couplings", "method": {"name": "r²SCAN+U+rVV10 (U = 1 eV on Cr)", "program": "dft", "known_error": "In our tests on 74 crystals, none a known magnet or with a U, 83 quadrupole couplings lay typically 10% from the measured ones, but small ones can be far off, and in four salts with nearly degenerate d orbitals Fe's Mössbauer splittings were mostly 1.6 to 3 times too large."}, "notes": ["The gradients are for atoms at rest. Vzz is the tensor's principal value of largest size. A coupling is the size of eQVzz/h, for the isotope's tabulated quadrupole moment Q (Stone, IAEA, INDC(NDS)-0833, 2021).", "Spin–orbit coupling is left out, which can move the gradients at and beside Pb and In. In our tests it moved some heavy elements' by next to nothing, and Bi's in Bi₂Se₃ by over half.", "We haven't compared a gradient at Pb with measurement, so the known error doesn't cover it.", "The gradients are those of the magnetic state, whose order, uneven filling of the orbitals or slight distortion can give a site a gradient or an asymmetry that the structure's symmetry forbids. Where it makes a site's atoms differ, the largest is given. An NQR line leaves out the hyperfine field of that order, which would split it.", "The remaining notes are on the crystal's structure and ground state.", "In our tests on five chlorides and bromides, the gap in r²SCAN with a U was up to 1.5 eV too narrow.", "r²SCAN+U+rVV10 can choose the wrong magnetic order, or give one to a crystal that really has none."], "caution": "Some of these results are doubtful; see the notes after them.", "values": {"sites": {"Pb": {"Vzz_1e21_V_per_m2": 10.8, "asymmetry": 0.01}, "In": {"Vzz_1e21_V_per_m2": -0.49, "asymmetry": 0.01, "isotope": "115In", "quadrupole_coupling_size_MHz": 9.15, "highest_NQR_line_MHz": 1.52}, "Cr": {"Vzz_1e21_V_per_m2": 0.03, "asymmetry": 0.29, "isotope": "53Cr", "quadrupole_coupling_size_MHz": 0.111, "highest_NQR_line_MHz": 0.056}, "Cl": {"Vzz_1e21_V_per_m2": 10.4, "asymmetry": 0.87, "Vzz_axis": "towards a neighbouring Cr", "isotope": "35Cl", "quadrupole_coupling_size_MHz": 20.5, "highest_NQR_line_MHz": 11.5}}}, "structure": {"cell": {"a": 6.935, "c": 6.287}, "sites": [["Pb", "1a", 0, 0, 0], ["In", "1d", "1/3", "2/3", 0.5], ["Cr", "1e", "2/3", "1/3", 0], ["Cl", "6l", 0.3883, 0.0588, 0.7776]], "relaxed_in": "r²SCAN+U+rVV10 (U = 1 eV on Cr)", "starting_structure": "a calculated one from the Alexandria database"}, "ground_state": {"method": "r²SCAN+U+rVV10", "program": "dft", "energy_above_hull_meV_per_atom": 84, "magnetic_order": "antiferromagnetic"}, "notes_on_the_results": {"notes": ["By Löwdin's projections, Cl's p orbital along the axis of Vzz holds 1.71 electrons, and the two across it 1.87 each on average. These counts move charge from anions to cations, so they compare only between sites with like neighbours, and to about 0.03 electron. In our tests an imbalance of under 0.2 electron followed the gradient poorly.", "Where the asymmetry is near 1, Vzz's sign and axis say little."]}, "run_times": {"this_property": ["r²SCAN+U+rVV10 single point with electric field gradients (18 atoms, 96 k-points, spin-polarised): 57 s on 16 vCPUs (Intel Xeon).", "r²SCAN+U+rVV10 single point (18 atoms, 96 k-points, spin-polarised): 34 s on 16 vCPUs (AMD EPYC).", "Together these used 24 vCPU-minutes."]}}